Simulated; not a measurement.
{"material": "amorphous SiO₂/largely crystalline HfO₂ with an oxide layer of Sr, at 3.6×10¹⁴ cations/cm²", "family": "thinner and thicker dipole layers between amorphous silica and largely crystalline hafnia", "design": {"dopant": "Sr", "codopant": null, "share": 50, "cations": 4}, "added_cations_1e14_per_cm2": {"Sr": 3.63}, "method": "Learned potentials made this structure. NEP89 quenched the two films, and PET-MAD relaxed them, and then, with every mass set to 25 u, melted the middle of the stack at 5000 K, held it at 3200 K for 4.5 ps, cooled it to 1400 K in 9 ps and then to 100 K, and relaxed it. r²SCAN at 500 eV (PAW, Γ point, dipole correction) then relaxed it for up to 12 steps, towards 0.12 eV/Å. Atoms tagged 0 stayed where the potentials put them, and those tagged 2 moved as one body. The undoped stacks' and crystalline oxides' values were calculated beforehand in the DFT code, with the same PAW files. A threshold shift is the vacuum step of a blank, which is the same stack with a layer of HfO₂, less this stack's. The blank's layer has as many cations as this one. What HSE06 adds to the blank is taken from a blank with eight. No cell was tested for whether bonds still join the silica to the hafnia.", "check_against_measurements": "At this dose the method failed its check. With La, Al and Y, mean shifts from the blank were 0.165 V off, where predicting no shift gives 0.166, though the three came out in the measured order. From the stack with no layer, which wasn't the check's zero, they were 0.05 V off. The measured values were interpolated or scaled from other doses, and the other elements and quantities are unchecked at this one. Measured with Sr alone, in other stacks: the most negative of five caps of unknown dose (Kirsch et al., Applied Physics Letters, 2008), whose shifts were 0.25 to 0.6 V in size (Sivasubramani et al., VLSI Symposium 2007).", "limits": "There is no silicon channel, gate metal or fixed charge, and the layer was put at the interface by hand. The potentials have no explicit long-range electrostatics. PET-MAD's energies favour large dipoles more than r²SCAN's do, so it probably exaggerates differences between layers. The slab's free faces can set its gap. The melt's height is fixed by an assumed volume for each oxide, which the added thickness mostly repeats.", "note": "This is one small glass. Its step scatters from glass to glass by 0.6 to 1.2 V, depending on the layer, so only the mean of many is a prediction. A state's shares are as the DFT code divides it among the atoms, and another division would give other shares.", "zero_of_the_shifts": "The blank only adds HfO₂ to HfO₂, which should shift nothing, yet its vacuum step lies 0.21 ± 0.05 V from that of the stack with no layer, for an unknown cause. So the zero of these shifts is unsure by about that much, and those from the blank were mostly more negative than the measured ones.", "threshold_shift_of_all_cells_V": {"mean": -0.639, "standard_error": 0.076, "cells": 128, "mean_from_the_stack_with_no_layer": -0.425}, "r2SCAN": {"vacuum_step_hafnia_less_silica_eV": 0.083, "slab_gap_eV": 3.754, "highest_filled_state_shares": {"Si": 0.0, "O": 0.92, "Hf": 0.05, "Sr": 0.03}, "lowest_empty_state_shares": {"Si": 0.2, "O": 0.71, "Hf": 0.02, "Sr": 0.06}, "threshold_shift_V": -1.907, "largest_force_left_eV_per_angstrom": 0.06, "dopants": {"Sr": {"effective_coordination_number": 4.8, "oxygen_bond_angstrom": 2.498, "share_of_its_oxygens_on_Si": 0.4, "share_of_its_oxygens_on_Hf": 0.73}}, "Si_O_Si_bridges": 46, "oxygens_on_one_Si": 4, "O_O_bonds": 0}, "structure_from_the_learned_potentials": {"cell_angstrom": [10.5, 10.5, 28.0], "elements": "Si O Si O O O O O O Si O O Si O O O Si O O O Si O O O Si O O O O O Si O Si Si Si Si Si Si O O O O O Si Si O O O Si O O Si O Si Si O O Si O Si O O O O Si O O O O O Si O O Hf O O O O O O O O Hf Hf O Hf O O Hf O O O O O O O O O Hf Hf Hf Hf Hf Hf Hf O Hf O O O O O Hf Hf Hf Hf O O O Hf O O O Hf O O O Hf O O O O O Hf Hf O O O O Hf O Hf O O Sr Sr Sr Sr O O O O", "tags": "00101001100001000111111100000101000011100011011011010110011001000110111021122122111211212121211222121211122111121121221122221122221212211212122111111111", "positions_angstrom": [[4.132, 8.754, 5.972], [2.688, 8.373, 5.27], [10.018, 9.55, 12.143], [7.721, 10.191, 6.333], [8.665, 8.608, 12.287], [3.812, 10.216, 6.58], [1.936, 1.716, 6.09], [3.782, 3.266, 10.014], [3.567, 9.441, 12.077], [5.612, 3.394, 6.684], [0.353, 2.418, 8.18], [10.269, 0.332, 6.686], [8.254, 7.881, 8.507], [9.173, 2.745, 10.36], [8.756, 3.938, 7.942], [3.432, 5.638, 8.39], [9.342, 2.672, 8.773], [2.634, 1.176, 11.097], [2.268, 7.125, 12.201], [6.16, 2.987, 10.942], [3.564, 7.964, 11.52], [5.521, 5.344, 10.386], [7.359, 0.82, 11.356], [1.301, 6.362, 9.943], [0.407, 1.832, 6.642], [3.043, 1.366, 8.36], [9.001, 9.326, 8.49], [4.945, 4.82, 6.26], [0.233, 7.231, 5.591], [0.496, 8.686, 11.143], [9.237, 6.753, 6.03], [3.409, 7.886, 9.921], [8.638, 3.799, 6.315], [2.546, 6.866, 9.015], [3.883, 5.871, 6.835], [1.753, 7.31, 6.117], [0.861, 7.108, 11.303], [5.884, 1.4, 11.213], [4.971, 0.864, 9.986], [9.83, 2.774, 5.814], [2.514, 5.866, 5.94], [5.71, 3.415, 8.288], [8.631, 2.582, 12.914], [1.407, 10.133, 14.596], [7.04, 8.724, 6.114], [5.047, 5.046, 13.094], [0.163, 9.662, 13.618], [8.46, 1.379, 8.296], [5.3, 3.837, 9.825], [9.836, 0.521, 11.561], [4.424, 7.41, 6.86], [8.482, 7.148, 11.568], [5.634, 8.903, 5.31], [5.71, 5.895, 11.94], [8.74, 1.741, 11.592], [9.16, 6.843, 7.653], [8.917, 5.226, 5.602], [3.531, 1.67, 9.831], [8.14, 7.327, 10.007], [3.354, 1.25, 6.791], [6.888, 8.104, 7.635], [9.977, 6.434, 11.886], [7.098, 3.296, 6.018], [4.581, 2.198, 6.28], [8.854, 0.055, 7.446], [2.491, 0.543, 13.725], [4.878, 1.207, 12.531], [1.863, 7.658, 7.737], [7.316, 6.243, 12.206], [4.948, 7.347, 12.012], [3.378, 0.502, 12.39], [8.114, 7.74, 5.367], [9.228, 1.505, 22.676], [6.854, 1.45, 17.172], [8.253, 3.108, 17.203], [6.42, 1.503, 22.726], [9.229, 5.008, 22.673], [8.144, 8.481, 19.115], [1.49, 3.254, 20.914], [3.985, 8.504, 22.677], [5.782, 6.776, 16.969], [7.769, 4.869, 15.306], [1.828, 8.36, 17.295], [0.024, 10.252, 22.302], [0.163, 1.349, 18.585], [4.354, 3.31, 18.538], [3.98, 1.51, 22.672], [5.477, 4.993, 18.796], [7.857, 1.505, 21.203], [5.339, 1.515, 18.69], [4.021, 6.753, 20.717], [2.97, 3.238, 17.024], [9.235, 8.506, 22.676], [5.728, 3.346, 16.878], [3.056, 6.706, 16.984], [3.977, 5.008, 22.677], [6.418, 5.003, 22.727], [4.014, 3.261, 20.717], [7.018, 4.979, 17.158], [5.274, 6.754, 22.303], [6.85, 8.493, 17.493], [2.608, 5.005, 21.201], [9.575, 3.243, 18.622], [9.58, 6.782, 18.569], [4.364, 6.664, 18.594], [6.74, 3.255, 20.913], [0.026, 6.754, 22.298], [0.818, 0.682, 15.678], [8.206, 10.153, 17.096], [8.115, 1.458, 19.1], [8.184, 5.07, 18.948], [9.266, 3.253, 20.719], [1.608, 4.951, 17.174], [1.756, 1.616, 17.356], [7.856, 5.005, 21.202], [4.288, 10.252, 18.598], [9.268, 10.253, 20.719], [1.17, 5.005, 22.724], [8.324, 6.961, 17.019], [9.371, 10.284, 18.676], [1.169, 1.503, 22.73], [6.426, 8.506, 22.728], [6.743, 10.253, 20.91], [5.269, 3.255, 22.3], [5.424, 8.457, 18.929], [7.188, 1.478, 15.292], [6.744, 6.756, 20.916], [5.276, 10.253, 22.301], [1.493, 10.255, 20.914], [4.019, 10.251, 20.72], [0.173, 5.004, 18.728], [9.269, 6.756, 20.716], [1.409, 5.193, 15.188], [2.612, 8.506, 21.203], [2.606, 1.505, 21.203], [2.861, 1.56, 19.087], [2.912, 5.016, 18.994], [1.496, 6.756, 20.908], [2.756, 10.276, 17.239], [0.02, 3.253, 22.303], [0.188, 8.755, 18.456], [7.861, 8.505, 21.204], [1.176, 8.503, 22.726], [2.903, 8.405, 19.032], [3.34, 6.359, 14.54], [6.392, 3.272, 14.067], [9.657, 6.298, 14.974], [9.443, 2.312, 15.133], [1.948, 8.734, 15.208], [0.427, 3.221, 16.979], [5.65, 10.109, 17.039], [0.48, 6.784, 17.031]]}, "structure_after_r2SCAN": {"cell_angstrom": [10.5, 10.5, 28.0], "elements": "Si O Si O O O O O O Si O O Si O O O Si O O O Si O O O Si O O O O O Si O Si Si Si Si Si Si O O O O O Si Si O O O Si O O Si O Si Si O O Si O Si O O O O Si O O O O O Si O O Hf O O O O O O O O Hf Hf O Hf O O Hf O O O O O O O O O Hf Hf Hf Hf Hf Hf Hf O Hf O O O O O Hf Hf Hf Hf O O O Hf O O O Hf O O O Hf O O O O O Hf Hf O O O O Hf O Hf O O Sr Sr Sr Sr O O O O", "tags": "00101001100001000111111100000101000011100011011011010110011001000110111021122122111211212121211222121211122111121121221122221122221212211212122111111111", "positions_angstrom": [[4.132, 8.754, 5.972], [2.688, 8.373, 5.27], [10.146, 9.556, 12.167], [7.721, 10.191, 6.333], [8.763, 8.66, 12.268], [3.812, 10.216, 6.58], [1.936, 1.716, 6.09], [3.846, 3.234, 10.046], [3.791, 9.38, 11.995], [5.612, 3.394, 6.684], [0.353, 2.418, 8.18], [10.269, 0.332, 6.686], [8.254, 7.881, 8.507], [9.252, 2.734, 10.356], [8.756, 3.938, 7.942], [3.432, 5.638, 8.39], [9.342, 2.672, 8.773], [2.753, 1.096, 11.097], [2.306, 7.12, 12.198], [6.275, 2.951, 10.879], [3.638, 7.887, 11.523], [5.611, 5.314, 10.387], [7.489, 0.806, 11.316], [1.312, 6.361, 9.939], [0.407, 1.832, 6.642], [3.043, 1.366, 8.36], [9.001, 9.326, 8.49], [4.945, 4.82, 6.26], [0.233, 7.231, 5.591], [0.579, 8.709, 11.102], [9.237, 6.753, 6.03], [3.474, 7.823, 9.919], [8.638, 3.799, 6.315], [2.546, 6.866, 9.015], [3.883, 5.871, 6.835], [1.753, 7.31, 6.117], [0.91, 7.132, 11.298], [6.009, 1.372, 11.163], [5.075, 0.865, 9.924], [9.83, 2.774, 5.814], [2.514, 5.866, 5.94], [5.71, 3.415, 8.288], [8.752, 2.598, 12.911], [1.637, 9.953, 14.603], [7.04, 8.724, 6.114], [5.306, 4.849, 13.104], [0.369, 9.557, 13.611], [8.46, 1.379, 8.296], [5.359, 3.81, 9.837], [9.977, 0.545, 11.63], [4.424, 7.41, 6.86], [8.551, 7.196, 11.581], [5.634, 8.903, 5.31], [5.84, 5.791, 11.962], [8.85, 1.738, 11.61], [9.16, 6.843, 7.653], [8.917, 5.226, 5.602], [3.61, 1.635, 9.824], [8.175, 7.347, 10.014], [3.354, 1.25, 6.791], [6.888, 8.104, 7.635], [10.037, 6.468, 11.893], [7.098, 3.296, 6.018], [4.581, 2.198, 6.28], [8.854, 0.055, 7.446], [2.687, 0.393, 13.713], [5.023, 1.154, 12.483], [1.863, 7.658, 7.737], [7.394, 6.286, 12.212], [4.94, 7.164, 12.092], [3.542, 0.42, 12.364], [8.114, 7.74, 5.367], [9.811, 1.257, 22.659], [7.414, 1.184, 17.164], [8.772, 2.885, 17.216], [7.002, 1.255, 22.71], [9.812, 4.759, 22.657], [8.708, 8.24, 19.099], [2.072, 3.006, 20.898], [4.567, 8.256, 22.66], [6.322, 6.539, 16.971], [8.297, 4.635, 15.311], [2.346, 8.139, 17.274], [0.606, 10.004, 22.286], [0.715, 1.112, 18.605], [4.89, 3.069, 18.504], [4.562, 1.262, 22.655], [6.024, 4.754, 18.781], [8.44, 1.257, 21.186], [5.89, 1.279, 18.648], [4.603, 6.505, 20.701], [3.486, 2.985, 16.993], [9.818, 8.258, 22.66], [6.241, 3.134, 16.841], [3.583, 6.499, 16.914], [4.559, 4.76, 22.661], [7.001, 4.755, 22.711], [4.597, 3.013, 20.7], [7.558, 4.749, 17.186], [5.856, 6.506, 22.286], [7.382, 8.254, 17.5], [3.191, 4.757, 21.184], [10.122, 2.996, 18.618], [10.126, 6.546, 18.575], [4.898, 6.429, 18.56], [7.322, 3.006, 20.897], [0.609, 6.506, 22.282], [1.141, 0.472, 15.743], [8.728, 9.903, 17.091], [8.672, 1.209, 19.074], [8.743, 4.838, 18.947], [9.848, 3.005, 20.703], [2.12, 4.705, 17.17], [2.263, 1.37, 17.338], [8.439, 4.757, 21.186], [4.816, 10.02, 18.562], [9.851, 10.005, 20.702], [1.753, 4.757, 22.708], [8.86, 6.714, 17.023], [9.919, 10.047, 18.663], [1.752, 1.255, 22.714], [7.008, 8.258, 22.712], [7.326, 10.005, 20.894], [5.852, 3.007, 22.284], [5.969, 8.226, 18.924], [7.716, 1.289, 15.282], [7.327, 6.508, 20.9], [5.859, 10.005, 22.284], [2.075, 10.007, 20.898], [4.602, 10.003, 20.703], [0.723, 4.761, 18.73], [9.852, 6.508, 20.7], [1.821, 4.935, 15.173], [3.194, 8.258, 21.186], [3.188, 1.257, 21.187], [3.417, 1.301, 19.044], [3.466, 4.787, 18.944], [2.078, 6.508, 20.892], [3.283, 10.036, 17.161], [0.602, 3.005, 22.286], [0.737, 8.531, 18.436], [8.444, 8.257, 21.187], [1.759, 8.255, 22.709], [3.453, 8.171, 18.988], [3.636, 6.201, 14.466], [6.668, 3.11, 14.244], [10.146, 6.157, 15.0], [9.876, 2.353, 15.062], [2.19, 8.532, 15.152], [0.948, 2.986, 16.98], [6.172, 9.86, 17.014], [1.017, 6.542, 17.043]]}, "run_times": ["melt and quench of 2 cells with the learned potential PET-MAD, 64 runs (152 atoms): 2,214 to 6,472 s each on 4 vCPUs (AMD EPYC, Intel Xeon).", "r²SCAN relaxation, 128 runs (152 atoms): 79 to 532 s each on 16 vCPUs (AMD EPYC, Intel Xeon).", "HSE06 single point, 4 runs (152 atoms): 392 to 471 s each on 16 vCPUs (AMD EPYC)."]}